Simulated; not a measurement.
{"formula": "Ca3Mn2Ir2O12", "space_group": "P1", "property": "magnetic ground state among collinear orders", "method": {"name": "r²SCAN+U (U = 1.7 eV on Mn)", "program": "dft", "known_error": "On oxides and halides with a U in our tests, it told rightly whether a magnet has a net moment or is an antiferromagnet in 158 of 184, missed measured ordered moments by 0.3 μB on average, and gave an order to 10 of 11 that really have none."}, "notes": ["The moments are spins alone, and a site's is that within a sphere whose radius is about 0.4 of its atom's shortest bond. That holds only a third to three quarters of a 4d or 5d ion's spin.", "A label such as Mn1 counts that element's sites, in the structure's order.", "The values with spin–orbit coupling rest on a further run, with no atom moved and the spins started along c. All the others leave it out.", "The polarisation is averaged over about 0.1 eV.", "The magnetic orders were compared without spin–orbit coupling, which is strong on Ir, and can change which is lowest."], "caution": "Some of these results are doubtful; see the notes after them.", "structure": {"cell": {"a": 5.271, "b": 5.383, "c": 7.545, "alpha": 90.12, "beta": 90.05, "gamma": 90.74}, "sites": [["Ca", "1a", 0, 0, 0], ["Ca", "1a", 0.0189, 0.9004, 0.4986], ["Ca", "1a", 0.4944, 0.3981, 0.4998], ["Mn", "1a", 0.0066, 0.4501, 0.2419], ["Mn", "1a", 0.5117, 0.9423, 0.7553], ["Ir", "1a", 0.0078, 0.4506, 0.7566], ["Ir", "1a", 0.5113, 0.944, 0.2416], ["O", "1a", 0.1012, 0.4373, 0.9993], ["O", "1a", 0.2124, 0.1542, 0.7095], ["O", "1a", 0.2132, 0.1528, 0.288], ["O", "1a", 0.2992, 0.6632, 0.6948], ["O", "1a", 0.298, 0.6588, 0.3026], ["O", "1a", 0.4248, 0.9112, -0.0018], ["O", "1a", 0.59, 0.9748, 0.4984], ["O", "1a", 0.715, 0.2432, 0.201], ["O", "1a", 0.7151, 0.24, 0.7974], ["O", "1a", 0.8191, 0.7543, 0.2168], ["O", "1a", 0.82, 0.7574, 0.7812], ["O", "1a", 0.9229, 0.4605, 0.4996]], "relaxed_in": "r²SCAN+U (U = 1.7 eV on Mn)", "starting_structure": "a calculated one from the Materials Project"}, "values": {"magnetic_order": "ferrimagnetic", "kind_of_order_is_decided_in_this_method": true, "net_moment_μB_per_formula_unit": 2.0, "magnetisation_T": 0.11, "site_moments_μB": {"Mn1": 2.96, "Mn2": 2.95, "Ir1": -0.84, "Ir2": -0.84, "O1": -0.27, "O2": -0.14, "O3": -0.14, "O4": -0.14, "O5": -0.18, "O6": -0.25, "O7": -0.12, "O8": -0.2, "O9": -0.24, "O10": -0.17, "O11": -0.15, "O12": -0.12}, "spin_polarisation_at_fermi_level_percent": 100, "whole_band_gap_of_the_insulating_spin_eV": 1.96, "with_spin_orbit": {"sizes_of_spin_moments_μB": {"Mn": 2.92, "Ir": 0.76, "O": {"from": 0.1, "to": 0.24}}, "net_spin_moment_μB_per_formula_unit": 2.4}, "without_it_on_the_same_k_points": {"sizes_of_spin_moments_μB": {"Mn": 2.96, "Ir": 0.84, "O": {"from": 0.12, "to": 0.27}}, "net_spin_moment_μB_per_formula_unit": 2.0}, "list_of_orders": [{"order": "the ground state's order (spins opposed in all of the Ir2–Mn2 pairs at 3.67 Å, all of the Ir2–Mn1 pairs at 3.73 Å, all at 3.75 Å and all of the Ir2–Mn2 pairs at 3.84 Å)", "energy_meV_per_magnetic_atom": -40}, {"order": "spins opposed in all of the Ir2–Mn2 pairs at 3.67 Å, all of the Ir2–Mn1 pairs at 3.73 Å, all at 3.75 Å and none of the Ir2–Mn2 pairs at 3.84 Å", "energy_meV_per_magnetic_atom": -24}, {"order": "spins opposed in all of the Ir2–Mn2 pairs at 3.67 Å, none of the Ir2–Mn1 pairs at 3.73 Å, none at 3.75 Å and all of the Ir2–Mn2 pairs at 3.84 Å", "energy_meV_per_magnetic_atom": -6.2}, {"order": "parallel spins on Mn1, Mn2 and Ir2 with Ir1 opposed", "energy_meV_per_magnetic_atom": 0}]}, "ground_state": {"method": "r²SCAN+U", "program": "dft", "energy_above_hull_meV_per_atom": 101}, "notes_on_the_results": {"notes": ["By their coarse meshes of k-points, the list's energies can be several meV off.", "Spins are opposed in all of the Ir1–Mn1 pairs at 3.66 Å and in all of the Ir2–Mn2 pairs at 3.67 Å. The pairs that O bridges at over 140° are Ir–O–Mn at 3.66 to 3.88 Å (147 to 154°), all opposed.", "This is the lowest state found from 32 collinear starts. The list's distances and energies, per Mn or Ir atom, are from rougher runs with fewer k-points, on the structure relaxed from parallel spins. With the two compared states relaxed and with the full k-points, this state lies 47 meV per Mn or Ir atom below the state whose large Mn and Ir spins are parallel. The list leaves out further states, from −1.5 up.", "The electrons with a U may settle in several states, and this is the lowest that a search found in this cell.", "It is a half-metal, with its gap in the minority spin.", "The crystal comes out as a metal with its U, which suits insulators: a U favours moments, and an order of charges or orbitals that would open a gap can be missed."]}}